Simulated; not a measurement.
{"material": "A free film of polar orthorhombic (Pca2₁) Hf0.5Zr0.5O2 with (001) faces, 8 layers of cations thick, at its crystal's own lattice, with 2 × (H2O taken up) on each face of the cell, with 1 × (H⁺ taken off on the polarisation's positive face and H⁺ added on its negative one) in the cell", "series": ["A free film of polar orthorhombic (Pca2₁) Hf0.5Zr0.5O2 with (001) faces, at its crystal's own lattice, with 2 × (H2O taken up) on each face of the cell, with 1 × (H⁺ taken off on the polarisation's positive face and H⁺ added on its negative one) in the cell. What changes is the thickness.", "A free film of a compound in the phase polar orthorhombic (Pca2₁) with (001) faces, 8 layers of cations thick, at its crystal's own lattice, with 2 × (H2O taken up) on each face of the cell, with 1 × (H⁺ taken off on the polarisation's positive face and H⁺ added on its negative one) in the cell. What changes is the compound.", "A free film of polar orthorhombic (Pca2₁) Hf0.5Zr0.5O2 with (001) faces, 8 layers of cations thick, at its crystal's own lattice, with 2 × (H2O taken up) on each face of the cell. What changes is what cancels the polarisation's bound charge."], "method": "Plane-wave PAW DFT in VASP 6.6.1, with static nuclei and a 600 eV cutoff, on a neutral periodic film of Zr8Hf8O36H8 with 14 Å of vacuum and a dipole correction. It was cut from the crystal's r²SCAN+rVV10 structure (indexed on a cell of 5.249, 5.038 and 5.061 Å at 90.0°, 90.0° and 90.0°), with a face of 5.038 × 5.249 Å at 90.0°. Hf and Zr fill alternate planes, which cross the film. Energies are on a 2×2 k-mesh that is shifted off Γ. Levels are on a 2×2 one with Γ, which can miss a band's edge, and so are HSE06's energies, as differences from r²SCAN+rVV10's. One-shot HSE06 is HSE06's energy and levels on r²SCAN+rVV10's orbitals, without self-consistency. There is no vibrational energy, substrate or electrode. The learned potential PET-MAD, with an electrostatic term of ours, relaxed 1086 arrangements of a face on 1 cut of the crystal, with the inside held, and then 40 whole films. It also relaxed 9 starts made from the forms that like films take at another thickness or strain, in a smaller cell or in a like compound, or from its own with Hf and Zr exchanged. With steps from PET-MAD, r²SCAN+rVV10 relaxed 4 structures, and this is the lowest that keeps the phase. The others ended +0.05, +0.05 and +0.16 eV from it. No larger cell was searched, and no other phase unless this film or a like one fell into it. Every atom was free, with no symmetry. The other functionals' values are single points on that structure and on its crystal's. By our own marks, a film keeps its phase if at most a twentieth of its middle layers' bonds break, as few are new, and as vectors they lie within 0.35 Å of the crystal's on average. A bond that moves by over 1.2 Å counts as broken.", "known_errors": ["We have no measured energy for this sort of ending.", "The crystals' ionisation energies in HSE06, one-shot or self-consistent, against 9 from photoemission on oxides and GaN: 7% off on average (our mark is 10%), and 3 are too large in size; the changes between them are 71% off (mark 50%), and 24 of 27 go the right way. This missed our marks.", "A search with twice the effort, from another seed, found a lower form, by over 0.02 J/m², in 3 of 34 films with an ending or moved ions that keep their phase. The largest gain was 0.09 J/m², or 8% of their mean surface energy.", "The records give the forms so found, but a film with no such start may have missed as much.", "With hydrogen on the faces, the levels depend on which of several nearly tied arrangements is lowest. In 33 of our first 94 watered films with several forms, those within 0.1 eV of each other differed by over 0.5 eV in the vacuum's step, and by up to 1.9 eV, or 30% of an ionisation energy.", "In PBEsol, Quantum ESPRESSO's energies for each area differ from VASP's by 1.1% on average, in 82 of our bare films.", "On average over the 306 of our bare Hf0.5Zr0.5O2 films that had both, one-shot HSE06 differs from self-consistent HSE06 by 0.2% in the energy for each area, +0.05 eV (+0.6%) in the ionisation energy and +0.13 eV (+2.4%) in the gap."], "doubts": ["Some of these results are doubtful; see the notes after them."], "thickness_at_the_crystal's_density_nm": 2.02, "r²SCAN+rVV10_phase": "Of the 70 bonds that its middle has as cut, it has broken 0, and it has made 0 new. As vectors they lie 0.03 Å from the crystal's. The coordination there is 6.8. So it keeps its phase.", "energies": {"about": "The film's energy over that of its crystal and the gases, for the area of its two faces, so it's their mean. The cell takes up 4 H2O, as free molecules at 0 K.", "surface_energy_J_per_m2": {"r²SCAN+rVV10": -0.191, "r²SCAN": -0.231, "PBEsol": -0.292, "LDA": -0.615, "one-shot HSE06": -0.099, "HSE06": -0.104}, "the_compound's_usual_phase": "monoclinic (P2₁/c)", "the_film's_energy_over_that_phase's_crystal_and_the_gases_meV_per_cation": {"r²SCAN+rVV10": -0.1, "r²SCAN": 7.8, "PBEsol": -4.5, "LDA": -83.0, "one-shot HSE06": 46.2, "HSE06": 45.7}, "its_own_crystal's_part_of_that_meV_per_cation": {"r²SCAN+rVV10": 39.3, "r²SCAN": 55.3, "PBEsol": 55.8, "LDA": 43.9, "one-shot HSE06": 66.7, "HSE06": 67.1}, "coverage": "7.56 × (H2O taken up) per nm²", "energy_of_the_change_from_the_bare_film_eV": {"for": "the whole cell", "r²SCAN+rVV10": -6.541, "r²SCAN": -5.59, "PBEsol": -5.563, "LDA": -7.71, "one-shot HSE06": -4.531, "HSE06": -4.53, "methods_agree_on_the_sign": "yes"}}, "r²SCAN+rVV10_stress": {"about": "The film's stress beyond its crystal's, as the mean of its two faces. It's positive where a face would shrink, and x is along the cell's first axis.", "surface_stress_N_per_m": {"xx": 0.24, "yy": -1.21, "xy": 0.99}}, "r²SCAN+rVV10_polarisation": {"the_crystal's_bound_charge_by_formal_charges": "0.91 e on each face of the cell (55 μC/cm²), positive on the bottom", "opposite_charge_of_the_moved_ions_e": 1, "cations'_mean_shift_against_the_anions_along_x_y_and_the_normal_A": {"in_the_crystal": [0.0, 0.0, -0.289], "in_the_film's_middle": [0.002, 0.0, -0.312]}, "about_that_shift": "The film's is the crystal's, plus the mean change in each middle cation's offset from the centre of the 8 anions that are its nearest in the unstrained crystal.", "that_shift_in_the_middle_along_the_crystal's_as_percent_of_it": 108}, "levels_eV": {"the_top's_vacuum_over_the_bottom's": {"r²SCAN+rVV10": -0.69, "r²SCAN": -0.7, "PBEsol": -0.58, "LDA": -0.61, "HSE06": -0.88}, "about_the_edges": "Against the vacuum beside each face. The film's own edges are its last filled and first empty levels, wherever in the film they lie. The crystal's edges are those of the bulk, placed by the mean potential at the middle layers' cations, so they leave out surface states and confinement.", "the_film's_own_edges": {"r²SCAN+rVV10": {"top": {"ionisation_energy": 5.29, "electron_affinity": 0.96}, "bottom": {"ionisation_energy": 6.01, "electron_affinity": 1.67}, "gap": 4.33}, "one-shot HSE06": {"top": {"ionisation_energy": 6.05, "electron_affinity": 0.46}, "bottom": {"ionisation_energy": 6.77, "electron_affinity": 1.18}, "gap": 5.59}, "HSE06": {"top": {"ionisation_energy": 5.86, "electron_affinity": 0.68}, "bottom": {"ionisation_energy": 6.75, "electron_affinity": 1.56}, "gap": 5.18}}, "the_crystal's_edges": {"r²SCAN+rVV10": {"top": {"ionisation_energy": 5.39, "electron_affinity": 0.81}, "bottom": {"ionisation_energy": 6.1, "electron_affinity": 1.52}, "gap": 4.58}, "one-shot HSE06": {"top": {"ionisation_energy": 6.14, "electron_affinity": 0.31}, "bottom": {"ionisation_energy": 6.86, "electron_affinity": 1.03}, "gap": 5.83}, "HSE06": {"top": {"ionisation_energy": 6.02, "electron_affinity": 0.3}, "bottom": {"ionisation_energy": 6.91, "electron_affinity": 1.18}, "gap": 5.73}}}, "r²SCAN+rVV10_structure": {"about": "Coordinations are Hoppe's effective ones, with their weighted bond lengths. An anion's charge is Bader's, with its hydrogens'. A face's anions are those down to 1.2 Å under its outer layer of cations.", "space_group_within_0.05_A": "P1", "its_cut_leaves_two_like_faces": false, "the_crystal": {"coordination": 6.8, "bond_A": 2.139, "bader_charge_e": 2.67, "anions": ["4 O on 3 cations at 2.11 Å, -1.33 e", "4 O on 4 cations at 2.18 Å, -1.34 e"]}, "layers_of_cations_from_the_top": {"coordination": [6.8, 6.7, 6.8, 6.8, 6.8, 6.8, 6.8, 6.7], "bond_A": [2.138, 2.139, 2.139, 2.14, 2.14, 2.141, 2.141, 2.137], "bader_charge_e": [2.68, 2.67, 2.67, 2.67, 2.67, 2.67, 2.67, 2.68]}, "spacings_between_them_A": [2.517, 2.535, 2.527, 2.528, 2.527, 2.518, 2.524], "their_changes_from_the_crystal's_percent": [-0.5, 0.2, -0.1, -0.1, -0.1, -0.5, -0.2], "each_face's_anions_and_any_foreign_ones_inside": {"top": ["2 O on 3 cations at 2.10 Å, -1.31 e", "1 O on 4 cations at 2.19 Å, -1.34 e", "1 OH on 1 cation at 2.14 Å, -0.69 e", "2 OH on 2 cations at 2.19 Å, -0.69 e", "1 OH2 on 1 cation at 2.28 Å, -0.02 e"], "bottom": ["1 O on 2 cations at 2.02 Å, -1.30 e", "3 OH on 2 cations at 2.17 Å, -0.68 e"]}, "cell_A": [[5.038, 0.0, 0.0], [-0.002, 5.249, 0.0], [0.0, 0.0, 36.4]], "fractional_positions": {"H": "0.9262 0.1407 0.8071; 0.4652 0.2973 0.7985; 0.9824 0.7434 0.7950; 0.8227 0.4901 0.7845; 0.3026 0.9371 0.7820; 0.7991 0.9902 0.2249; 0.2875 0.3901 0.2192; 0.5227 0.7443 0.1929", "O": "0.0042 0.5553 0.7896; 0.9756 0.0322 0.7870; 0.5384 0.3315 0.7746; 0.4478 0.8305 0.7727; 0.9272 0.3514 0.7199; 0.0497 0.8483 0.7181; 0.4487 0.2278 0.7063; 0.5379 0.7299 0.7055; 0.0729 0.6271 0.6509; 0.9287 0.1268 0.6505; 0.4590 0.2603 0.6360; 0.5382 0.7648 0.6357; 0.9220 0.3645 0.5822; 0.0688 0.8655 0.5816; 0.4567 0.2284 0.5660; 0.5390 0.7330 0.5659; 0.0762 0.6264 0.5130; 0.9276 0.1253 0.5123; 0.4584 0.2586 0.4965; 0.5406 0.7631 0.4963; 0.9205 0.3672 0.4439; 0.0707 0.8672 0.4429; 0.4567 0.2298 0.4269; 0.5395 0.7348 0.4268; 0.0791 0.6240 0.3745; 0.9253 0.1240 0.3744; 0.4583 0.2582 0.3575; 0.5428 0.7610 0.3571; 0.0835 0.8761 0.3064; 0.9187 0.3699 0.3060; 0.4608 0.2295 0.2881; 0.5496 0.7381 0.2869; 0.0819 0.6226 0.2412; 0.9183 0.1150 0.2370; 0.4303 0.2621 0.2187; 0.5703 0.7722 0.2182", "Hf": "0.7250 0.0284 0.7395; 0.2629 0.9633 0.6698; 0.7293 0.0280 0.6003; 0.2676 0.9635 0.5308; 0.7301 0.0290 0.4613; 0.2692 0.9629 0.3918; 0.7343 0.0305 0.3232; 0.2764 0.9540 0.2537", "Zr": "0.2624 0.5322 0.7383; 0.7351 0.4642 0.6697; 0.2653 0.5276 0.6000; 0.7328 0.4639 0.5306; 0.2657 0.5285 0.4611; 0.7330 0.4648 0.3918; 0.2665 0.5287 0.3220; 0.7333 0.4621 0.2529"}}, "notes_on_the_results": {"doubts": ["The bare film leaves this phase, so the energy of the change from it includes that, and is only rough. "]}, "run_times": ["a crystal's r²SCAN+rVV10 relaxation in VASP, with steps from PET-MAD, 2 runs (12 atoms): 219 to 255 s each on 16 vCPUs (AMD EPYC).", "a search of the faces with the learned potential PET-MAD, 5 runs (48 to 60 atoms): 318 to 669 s each on 16 vCPUs (AMD EPYC, Intel Xeon).", "a film's r²SCAN+rVV10 relaxation in VASP, with steps from PET-MAD, 18 runs (48 to 60 atoms): 486 to 4,721 s each on 16 vCPUs (AMD EPYC, Intel Xeon).", "relaxations with the learned potential PET-MAD, 4 runs (48 to 60 atoms): 28 to 77 s each on 8 vCPUs (AMD EPYC, Intel Xeon).", "a film's single points in VASP, in r²SCAN+rVV10, r²SCAN, PBEsol and the LDA, with Bader's charges by critic2, 2 runs (48 to 60 atoms): 1,165 to 1,543 s each on 16 vCPUs (AMD EPYC).", "a film's one-shot HSE06 single point in VASP, after one in r²SCAN+rVV10, 2 runs (48 to 60 atoms): 874 to 910 s each on 16 vCPUs (AMD EPYC, Intel Xeon).", "a film's HSE06 single point in VASP, after one in r²SCAN+rVV10, 2 runs (48 to 60 atoms): 3,614 to 4,825 s each on 32 vCPUs (Intel Xeon).", "a crystal's single points in VASP, in r²SCAN+rVV10, r²SCAN, PBEsol and the LDA, with Bader's charges by critic2 (12 atoms): 192 s on 8 vCPUs (AMD EPYC).", "a crystal's one-shot HSE06 single point in VASP, after one in r²SCAN+rVV10, 3 runs (12 atoms): 125 to 210 s each on 8 vCPUs (AMD EPYC).", "a crystal's HSE06 single point in VASP, after one in r²SCAN+rVV10 (12 atoms): 576 s on 16 vCPUs (Intel Xeon).", "a crystal's single points in VASP, in r²SCAN+rVV10, r²SCAN, PBEsol and the LDA, with Bader's charges by critic2, 2 runs (12 atoms): 215 to 322 s each on 16 vCPUs (AMD EPYC).", "a crystal's HSE06 single point in VASP, after one in r²SCAN+rVV10, 2 runs (12 atoms): 929 to 1,308 s each on 32 vCPUs (AMD EPYC).", "a molecule's r²SCAN+rVV10 relaxation in VASP, and its single points in the other functionals (3 atoms): 457 s on 16 vCPUs (AMD EPYC)."]}